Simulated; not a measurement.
{"formula": "SrCuSi", "space_group": "P6_3/mmc", "property": "orbital make-up of the electronic states", "method": {"name": "r²SCAN, with Löwdin's projections of the states", "program": "our DFT code", "known_error": "In our tests on 61 crystals, our DFT code and VASP agreed within 0.05 eV on a centre and 1 point on a share nine times in ten, but another choice of orbitals often changes a share by 10 to 60% of itself, and typically moves a centre by 0.1 eV, or by 0.3 for an early metal's d and 0.7 for a metal's p."}, "notes": ["Our DFT code projects the states on free atoms' orbitals, made orthogonal by Löwdin's method, and our own script averages over energy, so counts and shares are approximate.", "A shell's centre is the mean energy of the middle 80% of its filled states, over all its element's atoms, and its marks are the means around their 10% and 90% points. Its count includes its share of the bonds, so a formally empty shell has one too.", "Energies are from the Fermi level, and states are counted down to −12 eV, or −17 for Si 3p. A shell may have gaps between its marks, so its centre is a mean and needn't be a level. Weight in a distant band can pull a mark far out, and the centre too.", "Densities of states are of both spins, and are converged to about 5%, except beside narrow peaks and in dips. Those at the Fermi level are averaged over about 0.1 eV, so beside a steep edge they take in its tail.", "The rest of the states lies in shells that aren't named, such as most elements' outer s, or in no orbital, as between the atoms. Most metals' empty p shells aren't projected on, so their neighbours' counts and shares take in part of that weight.", "The empty d shell of Sr is projected on for the shares, and not for the counts.", "The d shell of Sr is wide enough to take in part of the neighbours' states, so its weight at the Fermi level can be too high."], "structure": {"cell": {"a": 4.082, "c": 9.402}, "sites": [["Sr", "2a", 0, 0, 0], ["Cu", "2c", "1/3", "2/3", 0.25], ["Si", "2d", "1/3", "2/3", 0.75]], "relaxed_in": "r²SCAN", "starting_structure": "a calculated one from the Materials Project"}, "values": {"filled_shells": {"Cu 3d": {"electrons_per_atom": 9.7, "centre_eV": -3.03, "lower_mark_eV": -3.7, "upper_mark_eV": -2.3}, "Si 3p": {"electrons_per_atom": 3.8, "centre_eV": -1.73, "lower_mark_eV": -4.0, "upper_mark_eV": -0.2}}, "states_at_the_fermi_level_per_eV_per_atom": 0.61, "mean_states_per_eV_per_atom_in_ranges_from_the_fermi_level": {"−1.5 to 0 eV": 0.68, "−0.3 to 0 eV": 1.06, "0 to 0.3 eV": 0.33, "0 to 1.5 eV": 0.33}, "shares_at_the_fermi_level_percent": {"Si 3p": 59, "Sr 4d": 22, "Cu 3d": 13, "the rest": 7}, "states_at_the_fermi_level_per_eV_per_atom_of_its_element": {"Sr 4d": 0.4, "Cu 3d": 0.23, "Si 3p": 1.08}}, "ground_state": {"method": "r²SCAN", "program": "our DFT code", "energy_above_hull_meV_per_atom": 31, "magnetic_order": "none"}, "notes_on_the_results": {"notes": ["Within 1.5 eV of the Fermi level the density of states, per eV and atom and averaged over about 0.1 eV, is highest (1.15) at −0.20 eV. It stays above half of that from −0.72 to +0.03 eV. Within 1.5 eV of the Fermi level it is lowest (0.21) at +0.55 eV."]}, "run_times": {"this_property": ["Our DFT code, r²SCAN single point with density of states, 2 runs (6 atoms, 400 k-points, 2,527-point k-mesh for the density of states): 21 to 22 s each on 4 vCPUs (AMD EPYC).", "Of these, the runs added for the analysis of the shells (methods run: r²SCAN) used 84 vCPU-seconds.", "Of these, the runs added for the analysis of the Fermi level (methods run: r²SCAN) used 88 vCPU-seconds.", "A calculation may also rest on runs that weren't added for it."]}}